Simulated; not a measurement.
{"formula": "LiCuCO3", "space_group": "P2_1/c", "property": "point defect", "of": {"defect": "Cl on O's site", "site": ["O", "4e", 0.142, -0.0033, 0.3202]}, "method": {"name": "HSE06 supercell at one k-point, with the atoms held where r²SCAN left them after a search in PBEsol, and corrected for its size", "program": "VASP 6.6.1, with our DFT code for the band gap and the permittivities, and pydefect 0.10.1 for the correction", "known_error": "Twenty donors' levels were 0.13 eV from measured ones on average, but the eight deeper than 0.1 eV were 0.3 off and the worst 1.2; it binds localised holes less deeply than our study in r²SCAN, by up to 2 eV in the widest gaps."}, "notes": ["Only the nearest neighbours are listed, so longer bonds may be left out.", "The remaining notes are on the crystal's structure and ground state.", "r²SCAN binds monovalent Cu in oxides too weakly against divalent Cu and the metal, by about 0.1 eV for each Cu atom in our test against measurement. So it makes Cu₂O unstable against CuO and Cu, though the real one is stable.", "r²SCAN puts Cu's and Ag's filled d levels too high, so such a compound's gap is typically 0.8 to 1.5 eV too narrow, and can close."], "caution": "Some of these results are doubtful; see the notes after them.", "structure": {"cell": {"a": 4.636, "b": 3.035, "c": 16.637, "beta": 95.21}, "sites": [["Li", "4e", 0.1754, 0.2492, 0.0609], ["Cu", "4e", 0.2976, 0.67, 0.7225], ["C", "4e", 0.2844, 0.17, 0.3831], ["O", "4e", 0.142, -0.0033, 0.3202], ["O", "4e", 0.1524, 0.2425, 0.445], ["O", "4e", 0.4417, 0.7386, 0.6177]], "relaxed_in": "r²SCAN", "starting_structure": "a calculated one from the Alexandria database"}, "values": {"host_band_gap_eV": 3.56, "stable_charges": [1, -1], "transition_levels": [{"charges": "+1/-1", "above_valence_band_eV": 0.94, "below_conduction_band_eV": 2.62}]}, "ground_state": {"method": "r²SCAN", "program": "our DFT code", "energy_above_hull_meV_per_atom": 35, "magnetic_order": "none"}, "notes_on_the_results": {"notes": ["Charges from +1 to −1 were calculated, in a supercell of 144 atoms whose images lie 9.3 Å apart. There, at one mean-value k-point, away from Γ, VASP relaxed 13 defect structures with PBEsol, and then, with r²SCAN, the best at each charge that the defect held. A relaxation stops, often at its first step in the second functional, once it is predicted to gain under 4 meV more in the first or 8 meV in the second, and that gain is counted. One that runs out of steps may have up to 50 meV left. The size correction (after Kumagai and Oba) uses a static permittivity of 6.3 to 9.9 by axis. Of three sites it is on the one that is lowest at a charge of +1, by 0.20 and 0.24 eV in PBEsol. Its other charges were started only there, and on another site its levels may differ.", "VASP then ran HSE06 on three of the defect's structures and on the perfect cell, with the atoms held. Those are the states that were stable in r²SCAN or might become so, and the hybrid hasn't tested any other charge. The valence-band top is the perfect cell's highest level, moved by r²SCAN's step from its k-point to the true top, and the gap of 3.6 eV is HSE06's by our DFT code.", "As the Fermi level rises through the gap, the defect's charge goes from +1 to −1. (+1/−1) lies 0.94 eV above the valence-band top and 2.62 eV below the conduction-band bottom. It takes more than one electron at once (negative U), and there the charge 0 lies 0.23 eV higher.", "Counting from the valence-band top, the study from r²SCAN's energies, in the same gap, has (+1/0) at 0.90 eV; (0/−1) at 1.06 eV. That study's energy at a charge of 0 isn't plain r²SCAN's, whose self-interaction tends to spread a carrier. The trapped hole's energy is taken from its orbital, as calculated in the same structure without that carrier.", "At a charge of +1, it has 1 C at 1.88 Å, 2 Cu at 2.16 to 2.47 Å and 1 Li at 2.76 Å, where O had 1 C at 1.30 Å, 2 Cu at 1.91 to 2.33 Å and 1 Li at 2.68 Å. At a charge of −1, it has 3 Cu at 2.10 to 2.57 Å and 1 Li at 2.51 Å, where O had 1 C at 1.30 Å, 2 Cu at 1.91 to 2.33 Å and 1 Li at 2.68 Å (of which 1 C is now 2.88 Å away), and lies 0.4 Å off the site, and one C atom has moved 1.3 Å away from the defect's site.", "With self-interaction taken out, the study in r²SCAN traps a hole 1.06 eV from the valence-band top, at a charge of 0. Methods can differ by half an eV or more on such a carrier, even on one structure.", "HSE06 often makes so wide a gap too narrow, by a few tenths of an eV or, in the widest, by over 2 eV, so levels may lie further from one edge or both than is given, and one just inside the true gap may be missed.", "The remaining notes are on the crystal's structure and ground state.", "Learned potentials relaxed some other structures of this formula and put them higher, and DFT didn't calculate them, so one may still be lower."]}, "run_times": {"this_property": ["Our DFT code, r²SCAN single point (24 atoms, 40 k-points): 17 s on 4 vCPUs (Intel Xeon).", "Our DFT code, HSE06 single point with band energies (24 atoms, 50 k-points, bands at 1 k-point): 60 s on 16 vCPUs (AMD EPYC).", "Our DFT code, r²SCAN single point with band energies (24 atoms, 100 k-points, bands at 4 k-points): 6 s on 16 vCPUs (AMD EPYC).", "Our DFT code, r²SCAN DFPT Γ-point phonons, permittivity and Born charges with their ground state (24 atoms, 70 k-points, further k-points of its own for the field's response): 49 s on 16 vCPUs (AMD EPYC).", "pydefect, finite-size charge corrections, 20 runs: 2 to 4 s each on 4 vCPUs (AMD EPYC), summing to 73 s.", "Its runs, timed or not, include those on the perfect crystal, and the semilocal search for the defect's structures."]}}